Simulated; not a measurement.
{"material": "amorphous B₀.₇Hf₀.₃O₁.₆₅ on GaN", "family": "amorphous insulators on GaN and silicon carbide", "design": {"channel": "GaN", "host": "B", "guest": "Hf", "share": 0.3, "nitrogen": 0}, "what": "one periodic stack of amorphous B₀.₇Hf₀.₃O₁.₆₅ and GaN(0001), with two interfaces", "formula": "Ga120Hf14B32H18N120O85", "method": "Quenched from the melt with the learned potential PET-MAD, and partly relaxed in r²SCAN with the channel's inner planes held. The barriers use this stack's line-up, HSE06 edges for the channel, and dielectric-dependent PBE0 edges for the vibrating glass. The channel is two mirrored halves, whose backs are capped with hydrogen and face each other across a gap.", "check_against_measurements": {"summary": "Barriers for holes were compared with 18 photoemission values from three groups, mostly of simple oxides on GaN. A change of insulator within one group's values was 0.63 eV off, against 1.03 eV for predicting no change, but among the metal oxides alone it was hardly better than predicting no change. Barriers for electrons failed the same check (1.6 eV off, no better than no change), and oxynitrides, the interface's own dipole and the other properties are unchecked.", "properties": {"barrier for holes": {"bar": "missed, with an error in a change of 0.63 eV, where 0.5 was allowed and predicting no change gives 1.03", "least_change_taken_as_resolved": "0.65 eV"}}, "failed": {"barrier for electrons": "an error in a change of 1.63 eV, against a bar of 0.50 and 1.60 for predicting no change"}}, "caveats": ["The hybrid's gaps of these glasses can miss those of real films by about 2 eV either way. Silica's is 9.9 eV against a measured 8.9 (Afanas'ev and Stesmans, 2000), and MgO's barriers on GaN are 2.3 eV for holes and 0.1 for electrons, against a measured 1.2 and 2.8 (Supardan and colleagues, 2019)."], "caution": "Some of these results are doubtful; see the notes after them.", "quench_ps": 13.8, "barriers_ev": {"electrons": 4.469, "holes": 0.768}, "r2scan_gap_at_one_k_point_ev": 1.528, "largest_force_left_ev_angstrom": 0.061, "structure_from_learned_potential": {"lattice_angstrom": [[9.567, 5.524, 0.0], [-9.567, 5.524, 0.0], [0.0, 0.0, 48.279]], "sites_fractional": [["Ga", 0.9971, 0.4973, 0.5773], ["Ga", 0.1563, 0.8194, 0.5809], ["Ga", 0.0035, 0.0009, 0.5796], ["Ga", 0.1636, 0.3318, 0.5799], ["Ga", 0.3246, 0.6612, 0.5798], ["Ga", 0.3316, 0.169, 0.5785], ["Ga", 0.4953, 0.4966, 0.5797], ["Ga", 0.6668, 0.8318, 0.5827], ["Ga", 0.4931, 0.9993, 0.5826], ["Ga", 0.6594, 0.3258, 0.581], ["Ga", 0.8288, 0.6688, 0.5812], ["Ga", 0.8355, 0.1736, 0.5821], ["N", 0.1616, 0.6637, 0.5649], ["N", 0.3251, 0.9946, 0.5698], ["N", 0.1665, 0.167, 0.5654], ["N", 0.33, 0.4978, 0.5672], ["N", 0.4976, 0.8336, 0.5706], ["N", 0.4986, 0.3314, 0.5664], ["N", 0.6618, 0.6646, 0.5677], ["N", 0.8343, 0.0034, 0.5696], ["N", 0.6611, 0.1596, 0.5684], ["N", 0.826, 0.4975, 0.5693], ["N", 0.9977, 0.8311, 0.5673], ["N", 0.9995, 0.3323, 0.5662], ["Ga", 0.1664, 0.6667, 0.5259], ["Ga", 0.3321, 0.9988, 0.5277], ["Ga", 0.1665, 0.1669, 0.5261], ["Ga", 0.3326, 0.4993, 0.527], ["Ga", 0.5003, 0.8337, 0.5283], ["Ga", 0.5001, 0.3335, 0.5266], ["Ga", 0.6662, 0.6666, 0.5274], ["Ga", 0.8336, 0.001, 0.5282], ["Ga", 0.6661, 0.1655, 0.5277], ["Ga", 0.8317, 0.5, 0.5276], ["Ga", 0.0001, 0.8331, 0.5271], ["Ga", 0.0002, 0.3325, 0.5265], ["N", 0.0, 0.5, 0.5141], ["N", 0.1667, 0.8333, 0.5141], ["N", 0.0, 0.0, 0.5141], ["N", 0.1667, 0.3333, 0.5141], ["N", 0.3333, 0.6667, 0.5141], ["N", 0.3333, 0.1667, 0.5141], ["N", 0.5, 0.5, 0.5141], ["N", 0.6667, 0.8333, 0.5141], ["N", 0.5, 0.0, 0.5141], ["N", 0.6667, 0.3333, 0.5141], ["N", 0.8333, 0.6667, 0.5141], ["N", 0.8333, 0.1667, 0.5141], ["Ga", 0.0, 0.5, 0.4736], ["Ga", 0.1667, 0.8333, 0.4736], ["Ga", 0.0, 0.0, 0.4736], ["Ga", 0.1667, 0.3333, 0.4736], ["Ga", 0.3333, 0.6667, 0.4736], ["Ga", 0.3333, 0.1667, 0.4736], ["Ga", 0.5, 0.5, 0.4736], ["Ga", 0.6667, 0.8333, 0.4736], ["Ga", 0.5, 0.0, 0.4736], ["Ga", 0.6667, 0.3333, 0.4736], ["Ga", 0.8333, 0.6667, 0.4736], ["Ga", 0.8333, 0.1667, 0.4736], ["N", 0.1667, 0.6667, 0.4603], ["N", 0.3333, 1.0, 0.4603], ["N", 0.1667, 0.1667, 0.4603], ["N", 0.3333, 0.5, 0.4603], ["N", 0.5, 0.8333, 0.4603], ["N", 0.5, 0.3333, 0.4603], ["N", 0.6667, 0.6667, 0.4603], ["N", 0.8333, 1.0, 0.4603], ["N", 0.6667, 0.1667, 0.4603], ["N", 0.8333, 0.5, 0.4603], ["N", 0.0, 0.8333, 0.4603], ["N", 1.0, 0.3333, 0.4603], ["Ga", 0.1667, 0.6667, 0.4198], ["Ga", 0.3333, 1.0, 0.4198], ["Ga", 0.1667, 0.1667, 0.4198], ["Ga", 0.3333, 0.5, 0.4198], ["Ga", 0.5, 0.8333, 0.4198], ["Ga", 0.5, 0.3333, 0.4198], ["Ga", 0.6667, 0.6667, 0.4198], ["Ga", 0.8333, 1.0, 0.4198], ["Ga", 0.6667, 0.1667, 0.4198], ["Ga", 0.8333, 0.5, 0.4198], ["Ga", 0.0, 0.8333, 0.4198], ["Ga", 1.0, 0.3333, 0.4198], ["N", 0.0, 0.5, 0.4065], ["N", 0.1667, 0.8333, 0.4065], ["N", 0.0, 0.0, 0.4065], ["N", 0.1667, 0.3333, 0.4065], ["N", 0.3333, 0.6667, 0.4065], ["N", 0.3333, 0.1667, 0.4065], ["N", 0.5, 0.5, 0.4065], ["N", 0.6667, 0.8333, 0.4065], ["N", 0.5, 0.0, 0.4065], ["N", 0.6667, 0.3333, 0.4065], ["N", 0.8333, 0.6667, 0.4065], ["N", 0.8333, 0.1667, 0.4065], ["Ga", 0.0, 0.5, 0.366], ["Ga", 0.1667, 0.8333, 0.366], ["Ga", 0.0, 0.0, 0.366], ["Ga", 0.1667, 0.3333, 0.366], ["Ga", 0.3333, 0.6667, 0.366], ["Ga", 0.3333, 0.1667, 0.366], ["Ga", 0.5, 0.5, 0.366], ["Ga", 0.6667, 0.8333, 0.366], ["Ga", 0.5, 0.0, 0.366], ["Ga", 0.6667, 0.3333, 0.366], ["Ga", 0.8333, 0.6667, 0.366], ["Ga", 0.8333, 0.1667, 0.366], ["N", 0.1667, 0.6667, 0.3527], ["N", 0.3333, 1.0, 0.3527], ["N", 0.1667, 0.1667, 0.3527], ["N", 0.3333, 0.5, 0.3527], ["N", 0.5, 0.8333, 0.3527], ["N", 0.5, 0.3333, 0.3527], ["N", 0.6667, 0.6667, 0.3527], ["N", 0.8333, 1.0, 0.3527], ["N", 0.6667, 0.1667, 0.3527], ["N", 0.8333, 0.5, 0.3527], ["N", 0.0, 0.8333, 0.3527], ["N", 1.0, 0.3333, 0.3527], ["H", 0.3333, 1.0, 0.3316], ["H", 0.1667, 0.1667, 0.3316], ["H", 0.3333, 0.5, 0.3316], ["H", 0.5, 0.8333, 0.3316], ["H", 0.6667, 0.6667, 0.3316], ["H", 0.6667, 0.1667, 0.3316], ["H", 0.8333, 0.5, 0.3316], ["H", 0.0, 0.8333, 0.3316], ["H", 1.0, 0.3333, 0.3316], ["Ga", 0.0036, 0.4996, 0.002], ["Ga", 0.1693, 0.8331, 0.0014], ["Ga", 0.9962, 0.9928, 0.0], ["Ga", 0.1628, 0.3317, 0.0004], ["Ga", 0.3346, 0.6674, 0.0006], ["Ga", 0.3306, 0.1657, 0.9984], ["Ga", 0.501, 0.5031, 0.9976], ["Ga", 0.6682, 0.8351, 0.0017], ["Ga", 0.4991, 0.9963, 0.0042], ["Ga", 0.6621, 0.3277, 0.998], ["Ga", 0.8379, 0.6664, 0.0], ["Ga", 0.833, 0.1683, 0.0014], ["N", 0.1692, 0.6672, 0.0143], ["N", 0.3342, 0.0031, 0.0134], ["N", 0.1633, 0.1631, 0.0123], ["N", 0.3328, 0.4983, 0.0124], ["N", 0.4997, 0.831, 0.0161], ["N", 0.4978, 0.3337, 0.0114], ["N", 0.6697, 0.6661, 0.012], ["N", 0.8355, 0.0021, 0.0134], ["N", 0.6651, 0.1661, 0.0141], ["N", 0.8303, 0.4953, 0.0119], ["N", 0.0014, 0.8309, 0.0144], ["N", 0.9996, 0.3324, 0.0146], ["Ga", 0.1677, 0.6671, 0.0543], ["Ga", 0.333, 0.0009, 0.0541], ["Ga", 0.1663, 0.166, 0.0533], ["Ga", 0.3337, 0.5, 0.0532], ["Ga", 0.4998, 0.8325, 0.0552], ["Ga", 0.4997, 0.3334, 0.0526], ["Ga", 0.6667, 0.6659, 0.0533], ["Ga", 0.834, 0.0005, 0.0539], ["Ga", 0.667, 0.1675, 0.0543], ["Ga", 0.8324, 0.499, 0.0533], ["Ga", 0.0001, 0.8331, 0.0542], ["Ga", 0.0004, 0.3332, 0.0545], ["N", 0.0, 0.5, 0.0671], ["N", 0.1667, 0.8333, 0.0671], ["N", 0.0, 0.0, 0.0671], ["N", 0.1667, 0.3333, 0.0671], ["N", 0.3333, 0.6667, 0.0671], ["N", 0.3333, 0.1667, 0.0671], ["N", 0.5, 0.5, 0.0671], ["N", 0.6667, 0.8333, 0.0671], ["N", 0.5, 0.0, 0.0671], ["N", 0.6667, 0.3333, 0.0671], ["N", 0.8333, 0.6667, 0.0671], ["N", 0.8333, 0.1667, 0.0671], ["Ga", 0.0, 0.5, 0.1076], ["Ga", 0.1667, 0.8333, 0.1076], ["Ga", 0.0, 0.0, 0.1076], ["Ga", 0.1667, 0.3333, 0.1076], ["Ga", 0.3333, 0.6667, 0.1076], ["Ga", 0.3333, 0.1667, 0.1076], ["Ga", 0.5, 0.5, 0.1076], ["Ga", 0.6667, 0.8333, 0.1076], ["Ga", 0.5, 0.0, 0.1076], ["Ga", 0.6667, 0.3333, 0.1076], ["Ga", 0.8333, 0.6667, 0.1076], ["Ga", 0.8333, 0.1667, 0.1076], ["N", 0.1667, 0.6667, 0.1208], ["N", 0.3333, 1.0, 0.1208], ["N", 0.1667, 0.1667, 0.1208], ["N", 0.3333, 0.5, 0.1208], ["N", 0.5, 0.8333, 0.1208], ["N", 0.5, 0.3333, 0.1208], ["N", 0.6667, 0.6667, 0.1208], ["N", 0.8333, 1.0, 0.1208], ["N", 0.6667, 0.1667, 0.1208], ["N", 0.8333, 0.5, 0.1208], ["N", 0.0, 0.8333, 0.1208], ["N", 1.0, 0.3333, 0.1208], ["Ga", 0.1667, 0.6667, 0.1614], ["Ga", 0.3333, 1.0, 0.1614], ["Ga", 0.1667, 0.1667, 0.1614], ["Ga", 0.3333, 0.5, 0.1614], ["Ga", 0.5, 0.8333, 0.1614], ["Ga", 0.5, 0.3333, 0.1614], ["Ga", 0.6667, 0.6667, 0.1614], ["Ga", 0.8333, 1.0, 0.1614], ["Ga", 0.6667, 0.1667, 0.1614], ["Ga", 0.8333, 0.5, 0.1614], ["Ga", 0.0, 0.8333, 0.1614], ["Ga", 1.0, 0.3333, 0.1614], ["N", 0.0, 0.5, 0.1746], ["N", 0.1667, 0.8333, 0.1746], ["N", 0.0, 0.0, 0.1746], ["N", 0.1667, 0.3333, 0.1746], ["N", 0.3333, 0.6667, 0.1746], ["N", 0.3333, 0.1667, 0.1746], ["N", 0.5, 0.5, 0.1746], ["N", 0.6667, 0.8333, 0.1746], ["N", 0.5, 0.0, 0.1746], ["N", 0.6667, 0.3333, 0.1746], ["N", 0.8333, 0.6667, 0.1746], ["N", 0.8333, 0.1667, 0.1746], ["Ga", 0.0, 0.5, 0.2152], ["Ga", 0.1667, 0.8333, 0.2152], ["Ga", 0.0, 0.0, 0.2152], ["Ga", 0.1667, 0.3333, 0.2152], ["Ga", 0.3333, 0.6667, 0.2152], ["Ga", 0.3333, 0.1667, 0.2152], ["Ga", 0.5, 0.5, 0.2152], ["Ga", 0.6667, 0.8333, 0.2152], ["Ga", 0.5, 0.0, 0.2152], ["Ga", 0.6667, 0.3333, 0.2152], ["Ga", 0.8333, 0.6667, 0.2152], ["Ga", 0.8333, 0.1667, 0.2152], ["N", 0.1667, 0.6667, 0.2284], ["N", 0.3333, 1.0, 0.2284], ["N", 0.1667, 0.1667, 0.2284], ["N", 0.3333, 0.5, 0.2284], ["N", 0.5, 0.8333, 0.2284], ["N", 0.5, 0.3333, 0.2284], ["N", 0.6667, 0.6667, 0.2284], ["N", 0.8333, 1.0, 0.2284], ["N", 0.6667, 0.1667, 0.2284], ["N", 0.8333, 0.5, 0.2284], ["N", 0.0, 0.8333, 0.2284], ["N", 1.0, 0.3333, 0.2284], ["H", 0.3333, 1.0, 0.2496], ["H", 0.1667, 0.1667, 0.2496], ["H", 0.3333, 0.5, 0.2496], ["H", 0.5, 0.8333, 0.2496], ["H", 0.6667, 0.6667, 0.2496], ["H", 0.6667, 0.1667, 0.2496], ["H", 0.8333, 0.5, 0.2496], ["H", 0.0, 0.8333, 0.2496], ["H", 1.0, 0.3333, 0.2496], ["O", 0.3716, 0.737, 0.753], ["O", 0.4914, 0.0973, 0.8305], ["O", 0.7189, 0.2845, 0.8422], ["Hf", 0.4638, 0.4516, 0.761], ["O", 0.6461, 0.5903, 0.7837], ["Hf", 0.2336, 0.9827, 0.9321], ["O", 0.8259, 0.0766, 0.8228], ["O", 0.3552, 0.9236, 0.8758], ["Hf", 0.944, 0.3331, 0.7656], ["O", 0.2583, 0.2989, 0.8625], ["B", 0.3797, 0.6755, 0.7799], ["O", 0.2967, 0.1471, 0.9596], ["O", 0.5764, 0.132, 0.877], ["O", 0.4954, 0.478, 0.8649], ["O", 0.0148, 0.0441, 0.8391], ["O", 0.8258, 0.1982, 0.9638], ["O", 0.2394, 0.9623, 0.6511], ["Hf", 0.2479, 0.279, 0.9335], ["O", 0.1088, 0.0409, 0.7754], ["B", 0.9388, 0.3582, 0.6302], ["Hf", 0.328, 0.1135, 0.7741], ["Hf", 0.8355, 0.4484, 0.8178], ["B", 0.6088, 0.7598, 0.9015], ["B", 0.6366, 0.4445, 0.7094], ["O", 0.5187, 0.1868, 0.6615], ["O", 0.4361, 0.2584, 0.8468], ["O", 0.0118, 0.8287, 0.9253], ["O", 0.6374, 0.4855, 0.7359], ["B", 0.282, 0.7265, 0.6701], ["B", 0.8861, 0.9952, 0.8249], ["O", 0.9698, 0.3657, 0.6575], ["Hf", 0.9783, 0.3317, 0.9363], ["O", 0.5252, 0.3195, 0.7007], ["O", 0.8432, 0.4512, 0.7759], ["O", 0.3845, 0.5602, 0.7826], ["Hf", 0.0415, 0.9003, 0.8102], ["O", 0.9685, 0.9436, 0.9626], ["O", 0.092, 0.2856, 0.9111], ["O", 0.2153, 0.7902, 0.9136], ["O", 0.9803, 0.2652, 0.8523], ["O", 0.1774, 0.8341, 0.9635], ["B", 0.345, 0.9424, 0.6441], ["O", 0.3616, 0.8359, 0.6526], ["O", 0.6466, 0.9002, 0.9077], ["O", 0.3965, 0.5032, 0.7272], ["O", 0.8897, 0.0255, 0.7253], ["O", 0.1555, 0.6101, 0.6572], ["B", 0.1683, 0.1684, 0.6191], ["B", 0.4167, 0.354, 0.6312], ["O", 0.4569, 0.0351, 0.6236], ["O", 0.1135, 0.738, 0.6178], ["O", 0.3905, 0.4488, 0.9162], ["O", 0.9683, 0.6955, 0.6763], ["O", 0.2785, 0.0756, 0.8146], ["B", 0.1281, 0.1728, 0.7672], ["O", 0.0889, 0.8132, 0.8412], ["O", 0.5069, 0.9664, 0.9645], ["O", 0.6062, 0.2861, 0.6175], ["B", 0.3961, 0.1414, 0.8311], ["O", 0.4435, 0.0586, 0.9174], ["O", 0.2645, 0.2521, 0.7569], ["Hf", 0.8315, 0.6309, 0.7585], ["B", 0.4573, 0.0361, 0.8892], ["O", 0.3135, 0.7209, 0.6957], ["B", 0.4921, 0.5427, 0.9333], ["O", 0.8824, 0.0217, 0.8915], ["O", 0.0351, 0.5099, 0.9643], ["O", 0.039, 0.2174, 0.7718], ["O", 0.9625, 0.4791, 0.9154], ["B", 0.8806, 0.6157, 0.6976], ["O", 0.2636, 0.6293, 0.6148], ["O", 0.5826, 0.6418, 0.8285], ["O", 0.6352, 0.2844, 0.9605], ["B", 0.5081, 0.8337, 0.9629], ["Hf", 0.2636, 0.5662, 0.724], ["B", 0.9074, 0.2187, 0.8284], ["B", 0.5996, 0.1741, 0.8492], ["O", 0.8771, 0.8763, 0.6536], ["O", 0.8501, 0.7294, 0.618], ["O", 0.1286, 0.2648, 0.6164], ["O", 0.487, 0.4911, 0.9597], ["O", 0.1715, 0.6918, 0.869], ["O", 0.8838, 0.6887, 0.9612], ["Hf", 0.0277, 0.8288, 0.6467], ["B", 0.7754, 0.022, 0.9036], ["O", 0.7034, 0.937, 0.7501], ["O", 0.5953, 0.7228, 0.8744], ["O", 0.3829, 0.7147, 0.9636], ["O", 0.0161, 0.5733, 0.8334], ["O", 0.7867, 0.1489, 0.9141], ["Hf", 0.0619, 0.1725, 0.8734], ["B", 0.9473, 0.8259, 0.9501], ["O", 0.6975, 0.8321, 0.6196], ["O", 0.3168, 0.2175, 0.6182], ["O", 0.809, 0.7855, 0.7425], ["O", 0.1361, 0.3193, 0.9622], ["B", 0.393, 0.3465, 0.8577], ["O", 0.926, 0.624, 0.7236], ["B", 0.0843, 0.4687, 0.6705], ["O", 0.8442, 0.2427, 0.6172], ["B", 0.3655, 0.8379, 0.7711], ["O", 0.1965, 0.1111, 0.9091], ["O", 0.6374, 0.8508, 0.965], ["O", 0.9147, 0.3091, 0.808], ["B", 0.8005, 0.899, 0.7395], ["O", 0.1074, 0.4884, 0.7499], ["O", 0.7425, 0.5196, 0.6907], ["B", 0.5343, 0.176, 0.6338], ["B", 0.4941, 0.2856, 0.6736], ["Hf", 0.0384, 0.6526, 0.9368], ["O", 0.136, 0.4494, 0.6931], ["O", 0.983, 0.7461, 0.7846], ["B", 0.5573, 0.6123, 0.8562], ["O", 0.4774, 0.4718, 0.617], ["O", 0.4885, 0.2935, 0.7784], ["O", 0.8489, 0.8764, 0.811], ["O", 0.5877, 0.673, 0.9236], ["B", 0.6574, 0.5995, 0.8124], ["B", 0.7992, 0.0647, 0.7378], ["B", 0.7978, 0.8134, 0.6312], ["O", 0.3545, 0.9489, 0.7652], ["O", 0.4344, 0.3475, 0.6588], ["B", 0.0921, 0.6949, 0.8468], ["O", 0.0113, 0.4895, 0.6163], ["B", 0.1448, 0.6236, 0.6251], ["B", 0.2468, 0.7998, 0.8858], ["O", 0.8101, 0.1908, 0.7395], ["Hf", 0.6358, 0.1338, 0.9413], ["O", 0.372, 0.7762, 0.7962], ["O", 0.7407, 0.5568, 0.8244], ["O", 0.0837, 0.0261, 0.6158]]}, "structure_after_r2scan": {"lattice_angstrom": [[9.567, 5.524, 0.0], [-9.567, 5.524, 0.0], [0.0, 0.0, 48.279]], "sites_fractional": [["Ga", 1.0, 0.4986, 0.5784], ["Ga", 0.159, 0.8199, 0.5817], ["Ga", 0.0064, 0.0025, 0.5801], ["Ga", 0.1659, 0.3333, 0.5798], ["Ga", 0.328, 0.663, 0.5801], ["Ga", 0.3343, 0.1704, 0.5791], ["Ga", 0.4979, 0.498, 0.58], ["Ga", 0.6699, 0.8331, 0.5832], ["Ga", 0.4965, 0.0013, 0.5833], ["Ga", 0.6622, 0.3279, 0.5814], ["Ga", 0.8317, 0.6704, 0.5819], ["Ga", 0.8386, 0.1754, 0.5828], ["N", 0.1636, 0.6645, 0.5652], ["N", 0.3279, 0.9958, 0.5701], ["N", 0.1694, 0.1684, 0.5655], ["N", 0.3326, 0.4993, 0.5672], ["N", 0.501, 0.8356, 0.5706], ["N", 0.5009, 0.3323, 0.5666], ["N", 0.6649, 0.666, 0.5678], ["N", 0.8372, 0.0051, 0.5698], ["N", 0.6644, 0.1616, 0.5687], ["N", 0.8294, 0.4994, 0.5696], ["N", 0.0009, 0.8328, 0.5677], ["N", 0.0017, 0.3341, 0.5663], ["Ga", 0.1664, 0.6667, 0.5262], ["Ga", 0.3323, 0.9988, 0.528], ["Ga", 0.1669, 0.1671, 0.5263], ["Ga", 0.3329, 0.4995, 0.5271], ["Ga", 0.5008, 0.8342, 0.5285], ["Ga", 0.5003, 0.3335, 0.5268], ["Ga", 0.6666, 0.6668, 0.5276], ["Ga", 0.834, 0.0013, 0.5284], ["Ga", 0.6665, 0.1656, 0.528], ["Ga", 0.8322, 0.5003, 0.5279], ["Ga", 0.0005, 0.8333, 0.5274], ["Ga", 0.0003, 0.3329, 0.5267], ["N", 0.0, 0.5, 0.5141], ["N", 0.1667, 0.8333, 0.5141], ["N", 0.0, 0.0, 0.5141], ["N", 0.1667, 0.3333, 0.5141], ["N", 0.3333, 0.6667, 0.5141], ["N", 0.3333, 0.1667, 0.5141], ["N", 0.5, 0.5, 0.5141], ["N", 0.6667, 0.8333, 0.5141], ["N", 0.5, 0.0, 0.5141], ["N", 0.6667, 0.3333, 0.5141], ["N", 0.8333, 0.6667, 0.5141], ["N", 0.8333, 0.1667, 0.5141], ["Ga", 0.0, 0.5, 0.4736], ["Ga", 0.1667, 0.8333, 0.4736], ["Ga", 0.0, 0.0, 0.4736], ["Ga", 0.1667, 0.3333, 0.4736], ["Ga", 0.3333, 0.6667, 0.4736], ["Ga", 0.3333, 0.1667, 0.4736], ["Ga", 0.5, 0.5, 0.4736], ["Ga", 0.6667, 0.8333, 0.4736], ["Ga", 0.5, 0.0, 0.4736], ["Ga", 0.6667, 0.3333, 0.4736], ["Ga", 0.8333, 0.6667, 0.4736], ["Ga", 0.8333, 0.1667, 0.4736], ["N", 0.1667, 0.6667, 0.4603], ["N", 0.3333, 1.0, 0.4603], ["N", 0.1667, 0.1667, 0.4603], ["N", 0.3333, 0.5, 0.4603], ["N", 0.5, 0.8333, 0.4603], ["N", 0.5, 0.3333, 0.4603], ["N", 0.6667, 0.6667, 0.4603], ["N", 0.8333, 1.0, 0.4603], ["N", 0.6667, 0.1667, 0.4603], ["N", 0.8333, 0.5, 0.4603], ["N", 0.0, 0.8333, 0.4603], ["N", 1.0, 0.3333, 0.4603], ["Ga", 0.1667, 0.6667, 0.4198], ["Ga", 0.3333, 1.0, 0.4198], ["Ga", 0.1667, 0.1667, 0.4198], ["Ga", 0.3333, 0.5, 0.4198], ["Ga", 0.5, 0.8333, 0.4198], ["Ga", 0.5, 0.3333, 0.4198], ["Ga", 0.6667, 0.6667, 0.4198], ["Ga", 0.8333, 1.0, 0.4198], ["Ga", 0.6667, 0.1667, 0.4198], ["Ga", 0.8333, 0.5, 0.4198], ["Ga", 0.0, 0.8333, 0.4198], ["Ga", 1.0, 0.3333, 0.4198], ["N", 0.0, 0.5, 0.4065], ["N", 0.1667, 0.8333, 0.4065], ["N", 0.0, 0.0, 0.4065], ["N", 0.1667, 0.3333, 0.4065], ["N", 0.3333, 0.6667, 0.4065], ["N", 0.3333, 0.1667, 0.4065], ["N", 0.5, 0.5, 0.4065], ["N", 0.6667, 0.8333, 0.4065], ["N", 0.5, 0.0, 0.4065], ["N", 0.6667, 0.3333, 0.4065], ["N", 0.8333, 0.6667, 0.4065], ["N", 0.8333, 0.1667, 0.4065], ["Ga", 0.0, 0.5, 0.366], ["Ga", 0.1667, 0.8333, 0.366], ["Ga", 0.0, 0.0, 0.366], ["Ga", 0.1667, 0.3333, 0.366], ["Ga", 0.3333, 0.6667, 0.366], ["Ga", 0.3333, 0.1667, 0.366], ["Ga", 0.5, 0.5, 0.366], ["Ga", 0.6667, 0.8333, 0.366], ["Ga", 0.5, 0.0, 0.366], ["Ga", 0.6667, 0.3333, 0.366], ["Ga", 0.8333, 0.6667, 0.366], ["Ga", 0.8333, 0.1667, 0.366], ["N", 0.1667, 0.6667, 0.3527], ["N", 0.3333, 1.0, 0.3527], ["N", 0.1667, 0.1667, 0.3527], ["N", 0.3333, 0.5, 0.3527], ["N", 0.5, 0.8333, 0.3527], ["N", 0.5, 0.3333, 0.3527], ["N", 0.6667, 0.6667, 0.3527], ["N", 0.8333, 1.0, 0.3527], ["N", 0.6667, 0.1667, 0.3527], ["N", 0.8333, 0.5, 0.3527], ["N", 0.0, 0.8333, 0.3527], ["N", 1.0, 0.3333, 0.3527], ["H", 0.3333, 1.0, 0.3316], ["H", 0.1667, 0.1667, 0.3316], ["H", 0.3333, 0.5, 0.3316], ["H", 0.5, 0.8333, 0.3316], ["H", 0.6667, 0.6667, 0.3316], ["H", 0.6667, 0.1667, 0.3316], ["H", 0.8333, 0.5, 0.3316], ["H", 0.0, 0.8333, 0.3316], ["H", 1.0, 0.3333, 0.3316], ["Ga", 0.0042, 0.5006, 0.0011], ["Ga", 0.168, 0.8322, 0.0014], ["Ga", 0.9964, 0.9931, 1.0], ["Ga", 0.1622, 0.3315, 0.0001], ["Ga", 0.337, 0.6705, 0.9997], ["Ga", 0.3293, 0.1668, 0.9983], ["Ga", 0.506, 0.507, 0.998], ["Ga", 0.6691, 0.8349, 0.0015], ["Ga", 0.5011, 0.9987, 0.003], ["Ga", 0.6622, 0.3287, 0.9977], ["Ga", 0.8355, 0.6663, 0.0003], ["Ga", 0.8321, 0.17, 0.0005], ["N", 0.1705, 0.6674, 0.014], ["N", 0.3348, 0.0036, 0.0128], ["N", 0.1627, 0.1637, 0.0126], ["N", 0.3342, 0.4998, 0.0116], ["N", 0.5009, 0.8334, 0.0157], ["N", 0.4977, 0.3345, 0.0113], ["N", 0.6718, 0.6694, 0.0137], ["N", 0.836, 0.0041, 0.0131], ["N", 0.6651, 0.1675, 0.0141], ["N", 0.831, 0.4959, 0.0118], ["N", 0.0013, 0.8312, 0.0145], ["N", 0.9997, 0.3335, 0.0142], ["Ga", 0.1678, 0.6669, 0.054], ["Ga", 0.3334, 0.0011, 0.0536], ["Ga", 0.1661, 0.1661, 0.0532], ["Ga", 0.3339, 0.5003, 0.0528], ["Ga", 0.4999, 0.833, 0.0548], ["Ga", 0.4997, 0.3336, 0.0525], ["Ga", 0.6674, 0.6669, 0.0538], ["Ga", 0.834, 0.0009, 0.0536], ["Ga", 0.6669, 0.1674, 0.054], ["Ga", 0.8324, 0.499, 0.053], ["Ga", 0.9999, 0.8331, 0.0542], ["Ga", 0.0001, 0.3332, 0.0541], ["N", 0.0, 0.5, 0.0671], ["N", 0.1667, 0.8333, 0.0671], ["N", 0.0, 0.0, 0.0671], ["N", 0.1667, 0.3333, 0.0671], ["N", 0.3333, 0.6667, 0.0671], ["N", 0.3333, 0.1667, 0.0671], ["N", 0.5, 0.5, 0.0671], ["N", 0.6667, 0.8333, 0.0671], ["N", 0.5, 0.0, 0.0671], ["N", 0.6667, 0.3333, 0.0671], ["N", 0.8333, 0.6667, 0.0671], ["N", 0.8333, 0.1667, 0.0671], ["Ga", 0.0, 0.5, 0.1076], ["Ga", 0.1667, 0.8333, 0.1076], ["Ga", 0.0, 0.0, 0.1076], ["Ga", 0.1667, 0.3333, 0.1076], ["Ga", 0.3333, 0.6667, 0.1076], ["Ga", 0.3333, 0.1667, 0.1076], ["Ga", 0.5, 0.5, 0.1076], ["Ga", 0.6667, 0.8333, 0.1076], ["Ga", 0.5, 0.0, 0.1076], ["Ga", 0.6667, 0.3333, 0.1076], ["Ga", 0.8333, 0.6667, 0.1076], ["Ga", 0.8333, 0.1667, 0.1076], ["N", 0.1667, 0.6667, 0.1208], ["N", 0.3333, 1.0, 0.1208], ["N", 0.1667, 0.1667, 0.1208], ["N", 0.3333, 0.5, 0.1208], ["N", 0.5, 0.8333, 0.1208], ["N", 0.5, 0.3333, 0.1208], ["N", 0.6667, 0.6667, 0.1208], ["N", 0.8333, 1.0, 0.1208], ["N", 0.6667, 0.1667, 0.1208], ["N", 0.8333, 0.5, 0.1208], ["N", 0.0, 0.8333, 0.1208], ["N", 1.0, 0.3333, 0.1208], ["Ga", 0.1667, 0.6667, 0.1614], ["Ga", 0.3333, 1.0, 0.1614], ["Ga", 0.1667, 0.1667, 0.1614], ["Ga", 0.3333, 0.5, 0.1614], ["Ga", 0.5, 0.8333, 0.1614], ["Ga", 0.5, 0.3333, 0.1614], ["Ga", 0.6667, 0.6667, 0.1614], ["Ga", 0.8333, 1.0, 0.1614], ["Ga", 0.6667, 0.1667, 0.1614], ["Ga", 0.8333, 0.5, 0.1614], ["Ga", 0.0, 0.8333, 0.1614], ["Ga", 1.0, 0.3333, 0.1614], ["N", 0.0, 0.5, 0.1746], ["N", 0.1667, 0.8333, 0.1746], ["N", 0.0, 0.0, 0.1746], ["N", 0.1667, 0.3333, 0.1746], ["N", 0.3333, 0.6667, 0.1746], ["N", 0.3333, 0.1667, 0.1746], ["N", 0.5, 0.5, 0.1746], ["N", 0.6667, 0.8333, 0.1746], ["N", 0.5, 0.0, 0.1746], ["N", 0.6667, 0.3333, 0.1746], ["N", 0.8333, 0.6667, 0.1746], ["N", 0.8333, 0.1667, 0.1746], ["Ga", 0.0, 0.5, 0.2152], ["Ga", 0.1667, 0.8333, 0.2152], ["Ga", 0.0, 0.0, 0.2152], ["Ga", 0.1667, 0.3333, 0.2152], ["Ga", 0.3333, 0.6667, 0.2152], ["Ga", 0.3333, 0.1667, 0.2152], ["Ga", 0.5, 0.5, 0.2152], ["Ga", 0.6667, 0.8333, 0.2152], ["Ga", 0.5, 0.0, 0.2152], ["Ga", 0.6667, 0.3333, 0.2152], ["Ga", 0.8333, 0.6667, 0.2152], ["Ga", 0.8333, 0.1667, 0.2152], ["N", 0.1667, 0.6667, 0.2284], ["N", 0.3333, 1.0, 0.2284], ["N", 0.1667, 0.1667, 0.2284], ["N", 0.3333, 0.5, 0.2284], ["N", 0.5, 0.8333, 0.2284], ["N", 0.5, 0.3333, 0.2284], ["N", 0.6667, 0.6667, 0.2284], ["N", 0.8333, 1.0, 0.2284], ["N", 0.6667, 0.1667, 0.2284], ["N", 0.8333, 0.5, 0.2284], ["N", 0.0, 0.8333, 0.2284], ["N", 1.0, 0.3333, 0.2284], ["H", 0.3333, 1.0, 0.2496], ["H", 0.1667, 0.1667, 0.2496], ["H", 0.3333, 0.5, 0.2496], ["H", 0.5, 0.8333, 0.2496], ["H", 0.6667, 0.6667, 0.2496], ["H", 0.6667, 0.1667, 0.2496], ["H", 0.8333, 0.5, 0.2496], ["H", 0.0, 0.8333, 0.2496], ["H", 1.0, 0.3333, 0.2496], ["O", 0.3842, 0.7435, 0.754], ["O", 0.5222, 0.1494, 0.8407], ["O", 0.7526, 0.3206, 0.8547], ["Hf", 0.4945, 0.4685, 0.7622], ["O", 0.6823, 0.5975, 0.7848], ["Hf", 0.215, 0.9766, 0.9334], ["O", 0.8387, 0.0542, 0.8231], ["O", 0.3739, 0.9361, 0.8781], ["Hf", 0.9624, 0.3334, 0.7685], ["O", 0.2737, 0.2848, 0.8684], ["B", 0.4169, 0.6971, 0.7805], ["O", 0.2861, 0.1483, 0.9601], ["O", 0.5838, 0.1597, 0.8874], ["O", 0.4672, 0.5105, 0.8657], ["O", 0.0309, 0.0306, 0.8411], ["O", 0.823, 0.206, 0.9634], ["O", 0.248, 0.9699, 0.6508], ["Hf", 0.2398, 0.2757, 0.9323], ["O", 0.1402, 0.0573, 0.7779], ["B", 0.9522, 0.3599, 0.6311], ["Hf", 0.36, 0.1309, 0.7746], ["Hf", 0.8638, 0.4499, 0.8223], ["B", 0.6191, 0.7755, 0.8998], ["B", 0.6578, 0.4543, 0.7097], ["O", 0.5308, 0.1921, 0.6621], ["O", 0.4612, 0.3246, 0.8393], ["O", 0.9966, 0.8196, 0.9249], ["O", 0.6633, 0.4975, 0.736], ["B", 0.2905, 0.7324, 0.6715], ["B", 0.9059, 0.9799, 0.8255], ["O", 0.9909, 0.3663, 0.6578], ["Hf", 0.9774, 0.3332, 0.9352], ["O", 0.543, 0.3312, 0.7008], ["O", 0.8738, 0.4592, 0.7795], ["O", 0.4256, 0.5845, 0.7839], ["Hf", 0.0757, 0.9037, 0.8098], ["O", 0.9728, 0.943, 0.9626], ["O", 0.0964, 0.2956, 0.9097], ["O", 0.2049, 0.7945, 0.9122], ["O", 0.9893, 0.2499, 0.8515], ["O", 0.1691, 0.8282, 0.9636], ["B", 0.3528, 0.9475, 0.6448], ["O", 0.3696, 0.8427, 0.654], ["O", 0.6497, 0.9129, 0.9075], ["O", 0.4219, 0.5169, 0.7287], ["O", 0.9358, 0.0378, 0.7294], ["O", 0.1672, 0.6137, 0.6579], ["B", 0.1732, 0.1735, 0.6194], ["B", 0.4241, 0.3571, 0.6316], ["O", 0.4655, 0.0392, 0.6241], ["O", 0.12, 0.741, 0.6187], ["O", 0.411, 0.4442, 0.9252], ["O", 0.9878, 0.7048, 0.6773], ["O", 0.3228, 0.1035, 0.8153], ["B", 0.1569, 0.1909, 0.7726], ["O", 0.1263, 0.8145, 0.84], ["O", 0.5197, 0.9761, 0.9636], ["O", 0.6135, 0.2903, 0.6179], ["B", 0.4328, 0.1923, 0.8321], ["O", 0.4235, 0.0563, 0.9214], ["O", 0.2924, 0.277, 0.7624], ["Hf", 0.8641, 0.6325, 0.7598], ["B", 0.4548, 0.0474, 0.894], ["O", 0.3195, 0.7279, 0.6973], ["B", 0.5211, 0.5623, 0.9362], ["O", 0.8896, 0.0224, 0.8938], ["O", 0.0365, 0.5125, 0.9635], ["O", 0.0642, 0.2292, 0.779], ["O", 0.9538, 0.4768, 0.9148], ["B", 0.9013, 0.6174, 0.6983], ["O", 0.2742, 0.638, 0.6154], ["O", 0.6177, 0.648, 0.8291], ["O", 0.6315, 0.2856, 0.9604], ["B", 0.5168, 0.8414, 0.9621], ["Hf", 0.2823, 0.5713, 0.725], ["B", 0.9085, 0.1959, 0.8288], ["B", 0.6274, 0.2161, 0.86], ["O", 0.8809, 0.8757, 0.6544], ["O", 0.8563, 0.7304, 0.6186], ["O", 0.1364, 0.2717, 0.6165], ["O", 0.5621, 0.5579, 0.9625], ["O", 0.209, 0.6985, 0.8689], ["O", 0.8779, 0.6853, 0.9619], ["Hf", 0.0359, 0.834, 0.6477], ["B", 0.7829, 0.0298, 0.9043], ["O", 0.7288, 0.9299, 0.747], ["O", 0.624, 0.7513, 0.8723], ["O", 0.3895, 0.724, 0.9632], ["O", 0.0539, 0.5729, 0.8332], ["O", 0.7985, 0.1579, 0.9143], ["Hf", 0.0696, 0.1603, 0.8742], ["B", 0.9386, 0.8199, 0.9503], ["O", 0.7031, 0.8329, 0.62], ["O", 0.3216, 0.2212, 0.6186], ["O", 0.8493, 0.7907, 0.7425], ["O", 0.1333, 0.3156, 0.962], ["B", 0.3986, 0.3737, 0.8573], ["O", 0.9485, 0.6163, 0.7238], ["B", 0.1063, 0.4711, 0.6707], ["O", 0.8543, 0.2454, 0.6179], ["B", 0.3964, 0.8545, 0.7717], ["O", 0.1786, 0.1004, 0.9094], ["O", 0.6441, 0.8551, 0.9649], ["O", 0.8918, 0.281, 0.8101], ["B", 0.8381, 0.9027, 0.7397], ["O", 0.1259, 0.4808, 0.7504], ["O", 0.7635, 0.5258, 0.6907], ["B", 0.5439, 0.1799, 0.6344], ["B", 0.5086, 0.2933, 0.6741], ["Hf", 0.0299, 0.6498, 0.9358], ["O", 0.1657, 0.4534, 0.6922], ["O", 0.0263, 0.7586, 0.7829], ["B", 0.5717, 0.6339, 0.8555], ["O", 0.4829, 0.4745, 0.6172], ["O", 0.5244, 0.3058, 0.7766], ["O", 0.8787, 0.8659, 0.8106], ["O", 0.5906, 0.6813, 0.9203], ["B", 0.6959, 0.6098, 0.8135], ["B", 0.8317, 0.0652, 0.7391], ["B", 0.8029, 0.8136, 0.6318], ["O", 0.3828, 0.9641, 0.766], ["O", 0.4459, 0.3515, 0.6589], ["B", 0.1303, 0.6971, 0.8462], ["O", 0.0213, 0.4923, 0.6171], ["B", 0.1546, 0.628, 0.6263], ["B", 0.2621, 0.8083, 0.8861], ["O", 0.8369, 0.1884, 0.7425], ["Hf", 0.6351, 0.1438, 0.9387], ["O", 0.4243, 0.8061, 0.7965], ["O", 0.7829, 0.5717, 0.8256], ["O", 0.0867, 0.0315, 0.6162]]}, "definitions": "The barrier for holes is the channel's valence edge less the insulator's, and that for electrons is the insulator's conduction edge less the channel's. By our own rule, the glass's valence edge passes over one filled level for every 20 anions, which in oxides usually puts it 0.2 to 0.7 eV under the highest, and with nitrogen can put it further. Its conduction edge passes over up to as many empty levels that are spread over fewer than ten atoms.", "notes_on_the_results": {"known_limit": "Against 12 measured cases on GaN and SiC, ten of this method's conduction edges were within about 0.8 eV, as often high as low. MgO's was about 3 eV too low, and that of an oxide of Al and Ti 1.5 eV too high. So a change in the barrier for electrons between insulators was no better than predicting none. "}, "run_times": ["r²SCAN and HSE06 on the channel's crystal (4 atoms): 11 s on 16 vCPUs (Intel Xeon).", "melt, quench and vibrations of the glass with PET-MAD, 6 runs (114 atoms): 2,106 to 2,471 s each on 4 vCPUs (AMD EPYC).", "r²SCAN relaxation of the glass in the DFT code, 6 runs (114 atoms): 298 to 547 s each on 16 vCPUs (AMD EPYC).", "levels of the glass in the DFT code, once with HSE06 and twice with dielectric-dependent PBE0, 6 runs (114 atoms): 301 to 802 s each on 16 vCPUs (AMD EPYC, Intel Xeon).", "melt and quench of the insulator on the channel with PET-MAD, 10 runs (299 atoms): 786 to 2,031 s each on 16 vCPUs (AMD EPYC, Intel Xeon).", "r²SCAN relaxation of the stack in the DFT code, 10 runs (389 atoms): 421 to 1,405 s each on 16 vCPUs (AMD EPYC, Intel Xeon)."]}